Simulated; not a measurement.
{"formula": "LiSrNb2O6F", "space_group": "I-4m2", "property": "spin–orbit splittings at the band edges", "method": {"name": "r²SCAN with spin–orbit coupling", "program": "dft", "known_error": "In our tests on 11 semiconductors with no atom heavier than tellurium, r²SCAN's split-off energies were typically 5% under the measured ones (in Carrier and Wei, arXiv:cond-mat/0403409), while its gaps are usually too narrow, and its spin splittings have had only one test against measurement (Sakano et al., arXiv:1205.3005)."}, "notes": ["The bands, and so the gap, were made self-consistent with spin–orbit coupling, with no atom moved.", "Coordinates of k are in the reciprocal axes of the conventional cell.", "The remaining notes are on the crystal's structure and ground state.", "The gap in r²SCAN is typically 20 to 30% too narrow, by our tests."], "values": {"r²SCAN_gap_without_the_coupling_eV": 2.39, "r²SCAN_gap_with_the_coupling_eV": 2.39, "valence_top_at": "zone-boundary point k = (0.5, 0.5, 0.5)", "conduction_bottom_at": "Γ", "valence_spin_splitting_meV": 0, "conduction_spin_splitting_meV": 0, "conduction_spin_splitting_coefficient_α_eV_Å": "under 0.05"}, "structure": {"cell": {"a": 3.827, "c": 20.312}, "sites": [["Li", "2a", 0, 0, 0], ["Sr", "2c", 0, 0.5, 0.25], ["Nb", "4f", 0, 0.5, 0.6307], ["O", "4e", 0, 0, 0.1553], ["O", "4e", 0, 0, 0.3429], ["O", "4f", 0, 0.5, 0.5437], ["F", "2d", 0, 0.5, 0.75]], "relaxed_in": "r²SCAN", "starting_structure": "a calculated one from the Materials Project"}, "ground_state": {"method": "r²SCAN", "program": "dft", "energy_above_hull_meV_per_atom": 41, "magnetic_order": "none"}, "notes_on_the_results": {"notes": ["Without the coupling, neither edge is a threefold level that lies clear of the other bands, so no split-off energy is given.", "Spins at the valence edge: the band's two branches lie within 1 meV of each other. The edge is a valley away from the k-points at which time reversal makes them meet, so it has no linear coefficient.", "Spins at the conduction edge: the band's two branches lie within 1 meV of each other. Near Γ they have no splitting that is linear in k, or one with a coefficient under 0.05 eV Å."]}, "run_times": {"this_property": ["r²SCAN+SOC single point with band energies (11 atoms, 72 k-points, with a search for the band edges over many further k-points): 23 s on 16 vCPUs (Intel Xeon)."]}}